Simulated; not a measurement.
{"formula": "Ba7In2Se6F8", "space_group": "C2/m", "property": "electric field gradients and quadrupole couplings", "method": {"name": "r²SCAN", "program": "dft", "known_error": "In our tests on 74 crystals, 83 quadrupole couplings of various elements lay typically 10% from the measured ones, and within 25% four times in five, though small ones can be far off."}, "notes": ["The gradients are for atoms at rest. Vzz is the tensor's principal value of largest size. A coupling is the size of eQVzz/h, for the isotope's tabulated quadrupole moment Q (Stone, IAEA, INDC(NDS)-0833, 2021). A site's number counts its element's sites in the structure's order.", "Spin–orbit coupling is left out, which can move the gradients at and beside In. In our tests it moved some heavy elements' by next to nothing, and Bi's in Bi₂Se₃ by over half.", "The remaining notes are on the crystal's structure and ground state.", "The gap in r²SCAN is typically 20 to 30% too narrow, by our tests."], "caution": "Some of these results are doubtful; see the notes after them.", "structure": {"cell": {"a": 24.162, "b": 4.412, "c": 10.941, "beta": 106.85}, "sites": [["Ba", "2a", 0, 0, 0], ["Ba", "4i", 0.1721, 0, 0.24], ["Ba", "4i", 0.3654, 0, 0.0988], ["Ba", "4i", 0.4578, 0, 0.6457], ["In", "4i", 0.1716, 0, 0.624], ["Se", "4i", 0.0674, 0, 0.6336], ["Se", "4i", 0.2383, 0, 0.8496], ["Se", "4i", 0.3113, 0, 0.4994], ["F", "4i", 0.064, 0, 0.2604], ["F", "4i", 0.113, 0, 0.9968], ["F", "4i", 0.3835, 0, 0.836], ["F", "4i", 0.4766, 0, 0.1203]], "relaxed_in": "r²SCAN", "starting_structure": "a measured one from the Crystallography Open Database"}, "values": {"sites": {"Ba1": {"Vzz_1e21_V_per_m2": 5.55, "asymmetry": 0.38, "isotope": "137Ba", "quadrupole_coupling_size_MHz": 31.7, "highest_NQR_line_MHz": 16.2}, "Ba2": {"Vzz_1e21_V_per_m2": 9.69, "asymmetry": 0.3, "isotope": "137Ba", "quadrupole_coupling_size_MHz": 55.3, "highest_NQR_line_MHz": 28.1}, "Ba3": {"Vzz_1e21_V_per_m2": 11.7, "asymmetry": 0.36, "isotope": "137Ba", "quadrupole_coupling_size_MHz": 66.5, "highest_NQR_line_MHz": 34.0}, "Ba4": {"Vzz_1e21_V_per_m2": 7.38, "asymmetry": 0.7, "isotope": "137Ba", "quadrupole_coupling_size_MHz": 42.1, "highest_NQR_line_MHz": 22.7}, "In": {"Vzz_1e21_V_per_m2": -8.99, "asymmetry": 0.41, "Vzz_axis": "at 30° to its shortest bond (to Se)", "isotope": "115In", "quadrupole_coupling_size_MHz": 168, "highest_NQR_line_MHz": 27.6}, "Se1": {"Vzz_1e21_V_per_m2": 21.4, "asymmetry": 0.08}, "Se2": {"Vzz_1e21_V_per_m2": 25.6, "asymmetry": 0.04}, "Se3": {"Vzz_1e21_V_per_m2": 22.5, "asymmetry": 0.92}, "F1": {"Vzz_1e21_V_per_m2": 1.15, "asymmetry": 0.78}, "F2": {"Vzz_1e21_V_per_m2": 1.04, "asymmetry": 0.66}, "F3": {"Vzz_1e21_V_per_m2": 0.92, "asymmetry": 0.5}, "F4": {"Vzz_1e21_V_per_m2": -0.23, "asymmetry": 0.48}}}, "ground_state": {"method": "r²SCAN", "program": "dft", "energy_above_hull_meV_per_atom": 0, "magnetic_order": "none"}, "notes_on_the_results": {"notes": ["By Löwdin's projections, In's p orbital along the axis of Vzz holds 0.58 electrons, and the two across it 0.54 each on average. These counts move charge from anions to cations, so they compare only between sites with like neighbours, and to about 0.03 electron. In our tests an imbalance of under 0.2 electron followed the gradient poorly.", "Where the asymmetry is near 1, Vzz's sign and axis say little."]}, "run_times": {"this_property": ["r²SCAN single point with electric field gradients (23 atoms, 80 k-points): 14 s on 16 vCPUs (AMD EPYC).", "r²SCAN single point (23 atoms, 80 k-points): 25 s on 16 vCPUs (AMD EPYC).", "Together these used 10 vCPU-minutes."]}}